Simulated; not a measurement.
{"material": "amorphous SiO₂/largely crystalline HfO₂ with an oxide layer of 50% Bi and 50% Ca", "family": "dipole layers between amorphous silica and largely crystalline hafnia", "design": {"dopant": "Ca", "codopant": "Bi", "share": 50}, "added_cations_1e14_per_cm2": {"Bi": 3.63, "Ca": 3.63}, "method": "Learned potentials made this structure. NEP89 quenched the two films, and PET-MAD relaxed them, and then, with every mass set to 25 u, melted the middle of the stack at 5000 K, held it at 3200 K for 4.5 ps, cooled it to 1400 K in 9 ps and then to 100 K, and relaxed it. r²SCAN at 500 eV (PAW, Γ point, dipole correction) then relaxed it for up to 12 steps, towards 0.12 eV/Å. Atoms tagged 0 stayed where the potentials put them, and those tagged 2 moved as one body. The undoped stacks' and crystalline oxides' values were calculated beforehand in the DFT code, with the same PAW files. A threshold shift is the vacuum step of a blank, which is the same stack with a layer of HfO₂, less this stack's.", "check_against_measurements": "This method missed its check: for six elements, differences between mean shifts were 0.32 V off, where 0.25 was allowed and predicting no change gives 0.44. That supports a large change's direction, and not its size. The other quantities are unchecked. No measured shift was compared for Bi. No measured shift was compared for Ca.", "limits": "There is no silicon channel, gate metal or fixed charge, and the layer was put at the interface by hand. The potentials have no explicit long-range electrostatics. PET-MAD's energies favour large dipoles more than r²SCAN's do, so it probably exaggerates differences between layers. The slab's free faces can set its gap. The melt's height is fixed by an assumed volume for each oxide, which the added thickness mostly repeats.", "note": "This is one small glass. Its step scatters from glass to glass by 0.6 to 1.2 V, depending on the layer, so only the mean of many is a prediction. A state's shares are as the DFT code divides it among the atoms, and another division would give other shares.", "zero_of_the_shifts": "The blank only adds HfO₂ to HfO₂, which should shift nothing, yet its vacuum step lies 0.26 ± 0.05 V from that of the stack with no layer, for an unknown cause. So the zero of these shifts is unsure by about that much, and those from the blank were mostly more negative than the measured ones.", "threshold_shift_of_all_cells_V": {"mean": -0.897, "standard_error": 0.081, "cells": 127, "mean_from_the_stack_with_no_layer": -0.626}, "r2SCAN": {"vacuum_step_hafnia_less_silica_eV": -1.273, "slab_gap_eV": 3.639, "highest_filled_state_shares": {"Si": 0.01, "O": 0.84, "Hf": 0.02, "Ca": 0.01, "Bi": 0.11}, "lowest_empty_state_shares": {"Si": 0.01, "O": 0.43, "Hf": 0.07, "Ca": 0.0, "Bi": 0.48}, "threshold_shift_V": -0.568, "largest_force_left_eV_per_angstrom": 0.099, "dopants": {"Bi": {"effective_coordination_number": 3.35, "oxygen_bond_angstrom": 2.148, "share_of_its_oxygens_on_Si": 0.43, "share_of_its_oxygens_on_Hf": 0.5}, "Ca": {"effective_coordination_number": 4.9, "oxygen_bond_angstrom": 2.346, "share_of_its_oxygens_on_Si": 0.17, "share_of_its_oxygens_on_Hf": 0.78}}, "Si_O_Si_bridges": 44, "oxygens_on_one_Si": 8, "O_O_bonds": 0}, "structure_from_the_learned_potentials": {"cell_angstrom": [10.5, 10.5, 29.0], "elements": "Si O O O O Si Si O O O Si O Si O O Si Si O Si Si O O O O O O O Si O O Si O O O O O O O Si O Si Si O O Si O Si O O O O Si O O O O Si O O O Si O O Si O O Si O O Si Si Si O O O O Hf O O Hf Hf O O O O O Hf O O O O O Hf O O O Hf O O O O O O Hf O O Hf Hf Hf O O O O O Hf O O Hf Hf Hf O O Hf O O Hf O O O O Hf Hf O O Hf O Hf O Hf Hf O Hf Hf O Ca O O O Bi Bi O Ca O O O Bi O Ca Bi O O Ca", "tags": "111110100100100011010101010011010011110010011010100100100001111001011011112111211211121112121122212211112122121221111112222221212122112222122222111111111111111111", "positions_angstrom": [[6.281, 4.272, 11.264], [5.585, 10.118, 12.161], [10.377, 9.045, 11.711], [7.414, 0.611, 10.555], [6.919, 5.599, 10.643], [1.683, 9.349, 5.812], [8.328, 6.068, 10.008], [3.358, 4.165, 8.408], [4.925, 0.256, 5.57], [8.547, 7.475, 10.775], [9.61, 0.079, 5.996], [5.833, 0.377, 8.036], [2.747, 0.596, 10.533], [0.012, 7.313, 8.688], [5.95, 8.423, 5.24], [5.747, 9.278, 8.306], [7.911, 2.035, 9.907], [0.638, 3.682, 11.947], [7.364, 8.308, 6.084], [7.508, 2.899, 13.758], [2.105, 6.207, 7.655], [9.105, 7.296, 13.513], [8.967, 1.576, 5.818], [1.299, 5.555, 14.902], [4.511, 8.769, 7.361], [5.762, 8.85, 9.823], [7.072, 8.589, 7.668], [4.584, 9.181, 5.767], [9.269, 2.245, 10.788], [2.133, 10.063, 14.028], [1.116, 0.447, 8.117], [3.512, 1.733, 9.682], [8.209, 4.13, 6.508], [3.106, 8.949, 5.089], [8.004, 9.401, 12.558], [0.407, 6.423, 11.69], [4.728, 4.718, 11.379], [3.5, 9.664, 10.737], [8.014, 2.541, 6.74], [8.266, 6.064, 8.409], [7.13, 0.167, 12.1], [0.682, 6.831, 7.284], [0.907, 7.991, 6.206], [0.108, 1.168, 12.843], [4.928, 9.018, 11.171], [1.533, 2.036, 8.102], [10.023, 2.525, 12.184], [8.243, 2.182, 8.312], [1.47, 4.907, 9.85], [2.145, 10.183, 7.124], [6.48, 2.259, 6.333], [1.646, 0.967, 13.355], [10.131, 0.107, 7.554], [10.202, 5.732, 6.628], [6.648, 3.879, 12.787], [7.892, 6.78, 5.915], [8.597, 5.654, 6.859], [3.987, 2.076, 7.142], [8.492, 9.428, 5.677], [9.37, 4.874, 10.391], [0.363, 4.991, 11.008], [3.597, 6.477, 9.866], [6.692, 3.053, 10.273], [5.31, 1.259, 6.774], [0.48, 10.253, 5.118], [1.405, 0.081, 9.69], [3.064, 2.584, 8.34], [2.507, 1.208, 11.986], [4.886, 7.561, 11.844], [2.675, 5.5, 8.975], [4.045, 6.202, 11.443], [9.072, 8.188, 12.152], [3.467, 0.756, 16.454], [1.955, 2.139, 14.419], [1.906, 9.29, 22.097], [5.305, 3.184, 18.198], [5.558, 1.884, 19.712], [5.388, 0.446, 18.336], [8.904, 9.29, 22.096], [1.978, 2.282, 16.445], [0.162, 9.411, 18.29], [3.656, 8.964, 23.91], [3.344, 0.082, 20.064], [10.188, 7.93, 19.483], [0.214, 0.111, 20.233], [1.901, 1.318, 21.896], [5.514, 7.158, 16.399], [0.098, 5.33, 20.25], [2.041, 8.538, 18.237], [5.405, 4.039, 22.096], [6.564, 9.003, 16.607], [8.906, 4.042, 22.099], [3.535, 9.888, 18.112], [9.08, 5.286, 18.042], [3.654, 1.271, 23.85], [0.154, 6.523, 23.86], [3.656, 10.403, 22.379], [4.917, 8.403, 18.841], [7.155, 6.522, 23.855], [1.906, 4.042, 22.094], [7.11, 5.411, 20.263], [7.364, 6.654, 15.748], [3.832, 5.582, 20.117], [5.565, 6.675, 19.771], [0.158, 3.712, 23.909], [7.113, 0.169, 20.298], [5.404, 7.818, 23.486], [0.154, 10.405, 22.38], [3.673, 4.244, 18.459], [7.154, 3.712, 23.911], [1.872, 5.544, 18.038], [0.154, 8.966, 23.909], [8.902, 1.318, 21.899], [0.182, 3.313, 16.571], [0.317, 4.268, 18.383], [5.342, 5.823, 17.903], [4.223, 6.299, 15.218], [8.9, 6.422, 19.735], [6.85, 9.542, 18.514], [8.904, 7.818, 23.486], [8.906, 6.57, 21.902], [3.656, 6.522, 23.858], [5.404, 2.567, 23.485], [5.402, 1.317, 21.899], [0.154, 1.272, 23.852], [1.868, 1.567, 19.839], [7.153, 8.963, 23.91], [10.427, 2.629, 19.614], [5.402, 6.565, 21.902], [7.361, 7.773, 19.321], [8.905, 2.567, 23.485], [1.904, 7.819, 23.49], [7.479, 2.595, 19.356], [3.891, 8.66, 16.277], [0.155, 5.157, 22.387], [5.406, 9.289, 22.094], [3.656, 5.156, 22.384], [7.156, 1.271, 23.856], [8.906, 1.317, 19.81], [7.155, 5.154, 22.384], [1.904, 6.57, 21.905], [1.905, 2.567, 23.482], [7.156, 10.405, 22.382], [3.655, 3.713, 23.91], [1.808, 6.951, 19.776], [9.078, 3.214, 13.32], [3.279, 3.732, 16.401], [2.033, 3.023, 18.42], [3.081, 4.774, 14.218], [1.134, 7.984, 10.472], [1.551, 0.574, 17.995], [1.927, 7.187, 16.276], [7.23, 1.355, 13.217], [10.28, 8.39, 16.569], [2.865, 6.136, 12.476], [4.123, 10.169, 14.837], [3.706, 2.741, 20.079], [9.73, 4.837, 14.971], [8.499, 8.433, 15.292], [8.778, 10.417, 18.252], [7.447, 3.305, 15.28], [7.164, 4.034, 17.43]]}, "structure_after_r2SCAN": {"cell_angstrom": [10.5, 10.5, 29.0], "elements": "Si O O O O Si Si O O O Si O Si O O Si Si O Si Si O O O O O O O Si O O Si O O O O O O O Si O Si Si O O Si O Si O O O O Si O O O O Si O O O Si O O Si O O Si O O Si Si Si O O O O Hf O O Hf Hf O O O O O Hf O O O O O Hf O O O Hf O O O O O O Hf O O Hf Hf Hf O O O O O Hf O O Hf Hf Hf O O Hf O O Hf O O O O Hf Hf O O Hf O Hf O Hf Hf O Hf Hf O Ca O O O Bi Bi O Ca O O O Bi O Ca Bi O O Ca", "tags": "111110100100100011010101010011010011110010011010100100100001111001011011112111211211121112121122212211112122121221111112222221212122112222122222111111111111111111", "positions_angstrom": [[6.165, 4.276, 11.189], [5.518, 10.128, 12.169], [10.322, 9.015, 11.75], [7.317, 0.639, 10.528], [6.86, 5.596, 10.615], [1.683, 9.349, 5.812], [8.279, 6.071, 10.004], [3.358, 4.165, 8.408], [4.925, 0.256, 5.57], [8.486, 7.485, 10.75], [9.61, 0.079, 5.996], [5.833, 0.377, 8.036], [2.688, 0.604, 10.543], [0.012, 7.313, 8.688], [5.95, 8.423, 5.24], [5.747, 9.278, 8.306], [7.796, 2.064, 9.875], [0.545, 3.684, 11.935], [7.364, 8.308, 6.084], [7.364, 2.899, 13.711], [2.105, 6.207, 7.655], [8.898, 7.29, 13.509], [8.967, 1.576, 5.818], [0.903, 5.589, 14.766], [4.511, 8.769, 7.361], [5.712, 8.871, 9.828], [7.072, 8.589, 7.668], [4.584, 9.181, 5.767], [9.101, 2.352, 10.786], [1.862, 10.053, 13.955], [1.116, 0.447, 8.117], [3.483, 1.728, 9.696], [8.209, 4.13, 6.508], [3.106, 8.949, 5.089], [7.936, 9.42, 12.5], [0.313, 6.431, 11.705], [4.626, 4.74, 11.337], [3.437, 9.674, 10.778], [8.014, 2.541, 6.74], [8.266, 6.064, 8.409], [7.056, 0.182, 12.068], [0.682, 6.831, 7.284], [0.907, 7.991, 6.206], [-0.116, 1.156, 12.722], [4.872, 9.027, 11.175], [1.533, 2.036, 8.102], [9.872, 2.587, 12.171], [8.243, 2.182, 8.312], [1.466, 4.938, 9.877], [2.145, 10.183, 7.124], [6.48, 2.259, 6.333], [1.397, 0.952, 13.278], [10.131, 0.107, 7.554], [10.202, 5.732, 6.628], [6.529, 3.846, 12.696], [7.892, 6.78, 5.915], [8.597, 5.654, 6.859], [3.987, 2.076, 7.142], [8.492, 9.428, 5.677], [9.333, 4.894, 10.376], [0.317, 5.007, 11.004], [3.575, 6.517, 9.841], [6.545, 3.071, 10.164], [5.31, 1.259, 6.774], [0.48, 10.253, 5.118], [1.369, 0.068, 9.685], [3.064, 2.584, 8.34], [2.355, 1.224, 11.976], [4.846, 7.568, 11.844], [2.675, 5.5, 8.975], [3.974, 6.233, 11.429], [8.99, 8.18, 12.143], [3.02, 0.784, 16.408], [1.612, 2.124, 14.36], [1.393, 9.309, 21.992], [4.822, 3.184, 18.095], [5.069, 1.895, 19.616], [4.902, 0.447, 18.26], [8.391, 9.309, 21.99], [1.501, 2.296, 16.374], [-0.332, 9.434, 18.185], [3.143, 8.983, 23.805], [2.832, 0.079, 19.97], [9.679, 7.945, 19.355], [-0.292, 0.118, 20.12], [1.388, 1.336, 21.79], [5.058, 7.188, 16.348], [-0.406, 5.346, 20.143], [1.541, 8.561, 18.118], [4.892, 4.057, 21.991], [6.1, 9.059, 16.496], [8.393, 4.061, 21.994], [3.052, 9.896, 18.028], [8.594, 5.315, 17.929], [3.141, 1.29, 23.745], [-0.359, 6.542, 23.755], [3.143, 10.422, 22.274], [4.436, 8.393, 18.695], [6.642, 6.541, 23.75], [1.393, 4.06, 21.989], [6.611, 5.431, 20.161], [6.895, 6.692, 15.643], [3.328, 5.605, 20.006], [5.072, 6.69, 19.677], [-0.356, 3.731, 23.804], [6.623, 0.186, 20.193], [4.892, 7.836, 23.381], [-0.359, 10.424, 22.275], [3.195, 4.253, 18.365], [6.64, 3.731, 23.806], [1.368, 5.572, 17.916], [-0.359, 8.984, 23.804], [8.39, 1.337, 21.794], [-0.267, 3.351, 16.47], [-0.171, 4.291, 18.289], [4.902, 5.818, 17.818], [3.763, 6.308, 15.211], [8.397, 6.437, 19.628], [6.385, 9.569, 18.406], [8.391, 7.837, 23.381], [8.393, 6.588, 21.796], [3.143, 6.54, 23.753], [4.891, 2.585, 23.38], [4.889, 1.336, 21.794], [-0.359, 1.29, 23.747], [1.362, 1.584, 19.74], [6.64, 8.982, 23.805], [9.936, 2.635, 19.509], [4.89, 6.584, 21.797], [6.861, 7.786, 19.202], [8.392, 2.585, 23.38], [1.391, 7.838, 23.384], [6.991, 2.616, 19.267], [3.457, 8.702, 16.178], [-0.358, 5.176, 22.281], [4.893, 9.307, 21.988], [3.143, 5.174, 22.279], [6.642, 1.29, 23.751], [8.41, 1.334, 19.71], [6.642, 5.173, 22.279], [1.39, 6.588, 21.8], [1.392, 2.586, 23.376], [6.643, 10.424, 22.277], [3.142, 3.732, 23.804], [1.305, 6.96, 19.661], [8.941, 3.265, 13.326], [2.805, 3.75, 16.318], [1.542, 3.056, 18.339], [2.687, 4.785, 14.155], [1.09, 7.977, 10.5], [1.047, 0.608, 17.887], [1.486, 7.234, 16.132], [7.154, 1.35, 13.196], [9.772, 8.428, 16.455], [2.76, 6.209, 12.423], [3.815, 10.248, 14.82], [3.218, 2.745, 19.975], [9.31, 4.959, 14.973], [8.034, 8.464, 15.166], [8.287, 10.445, 18.142], [7.2, 3.313, 15.222], [6.686, 4.055, 17.344]]}, "run_times": ["melt and quench of 2 cells with the learned potential PET-MAD, 64 runs (162 atoms): 3,067 to 6,773 s each on 4 vCPUs (AMD EPYC, Intel Xeon).", "r²SCAN relaxation, 128 runs (162 atoms): 112 to 903 s each on 16 vCPUs (AMD EPYC, Intel Xeon).", "HSE06 single point, 4 runs (162 atoms): 463 to 796 s each on 16 vCPUs (AMD EPYC)."]}